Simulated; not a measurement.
{"formula": "Ca2ZrO4", "space_group": "Pbam", "property": "surface energy and band edges", "of": {"face": "(1 1 0)", "termination": "Ca, with O at 0.26 Å beneath it as cut"}, "method": {"name": "r²SCAN on a slab, with HSE06 for the band edges that are marked so", "program": "dft", "known_error": "In our tests on ten faces, ionisation energies were on average 0.4 eV off in HSE06 and 0.8 in r²SCAN, and up to 1.1 and 1.7 too low (MgO), and seven faces' affinities 0.3 and 0.4 eV off on average, and up to 0.9 and 1.2; the surface energy is untested."}, "notes": ["The band edges are the crystal's own, and leave out the face's states in the gap.", "The cut breaks 21.4 Ca–O (2.35 to 2.50 Å) bonds per nm², for the two new faces together.", "The slab is bare and stoichiometric. A learned potential (PET-OMat) chose its cut and starting positions, from which r²SCAN relaxed it, with its middle held. A reconstruction may have been missed.", "The remaining notes are on the crystal's structure and ground state.", "The gap in r²SCAN is typically 20 to 30% too narrow, by our tests."], "caution": "The crystal's structure or ground state is in some doubt; see the notes after the results.", "values": {"surface_energy_J_per_m2": 1.35, "ionisation_energy_eV": 4.51, "electron_affinity_eV": 0.14, "ionisation_energy_hse06_eV": 5.19, "electron_affinity_hse06_eV": -0.27, "gap_at_face_eV": 2.79, "filled_surface_states_above_valence_top_eV": 0.14, "empty_surface_states_below_conduction_bottom_eV": 1.44, "tensile_surface_stress_averaged_over_directions_N_per_m": -0.5, "outer_atoms_move_out_from_slab_middle_A": {"Ca": -0.28}}, "structure": {"cell": {"a": 5.716, "b": 9.854, "c": 3.289}, "sites": [["Ca", "4g", 0.0667, 0.3197, 0], ["Zr", "2b", 0, 0, 0.5], ["O", "4g", 0.2293, 0.0439, 0], ["O", "4h", 0.1389, 0.8055, 0.5]], "relaxed_in": "r²SCAN", "starting_structure": "a calculated one from the Open Quantum Materials Database", "slab": {"atoms": 70, "thickness_A": 24.7, "surface_cell": {"a": 3.29, "b": 11.39, "gamma": 90.0}}}, "ground_state": {"method": "r²SCAN", "program": "dft", "energy_above_hull_meV_per_atom": 0, "magnetic_order": "none"}, "notes_on_the_results": {"notes": ["The remaining notes are on the crystal's structure and ground state.", "Learned potentials relaxed some other structures of this formula and put them higher, and DFT didn't calculate them, so one may still be lower."]}, "run_times": {"this_property": ["The learned potential PET-OMat, first guess at the structure, which DFT may not use (14 atoms): 8 s on 4 vCPUs (Intel Xeon).", "The learned potential PET-OMat, screening and relaxations of candidate slabs, 3 runs (at most 128 atoms): from 69 s (1 face) to 6.7 min (13 faces) on 16 vCPUs (AMD EPYC), summing to 9.0 min.", "r²SCAN relaxation in a fixed cell, 6 runs (cell with vacuum): from 15 s (28 atoms, 15 k-points, 5 steps) to 40 s (84 atoms, 6 k-points, 6 steps) on 16 vCPUs (AMD EPYC), summing to 2.6 min.", "r²SCAN single point, 6 runs (cell with vacuum): from 18 s (56 atoms, 4 k-points) to 35 s (70 atoms, 14 k-points) on 16 vCPUs (AMD EPYC), summing to 2.9 min.", "r²SCAN single point, 6 runs: from 10 s (14 atoms, 72 k-points) to 57 s (28 atoms, 28 k-points, cell with vacuum) on 4 vCPUs (AMD EPYC), summing to 2.6 min.", "r²SCAN single point with band energies, 3 runs (cell with vacuum): from 52 s (70 atoms, 14 k-points, bands at 23 k-points) to 78 s (84 atoms, 8 k-points, bands at 17 k-points) on 16 vCPUs (AMD EPYC), summing to 3.4 min.", "r²SCAN single point with band energies, 2 runs (14 atoms, bands at 1 k-point): 7 s (30 k-points) and 10 s (48 k-points) on 4 vCPUs (AMD EPYC).", "HSE06 single point with band energies (14 atoms, 30 k-points, bands at 1 k-point): 12 s on 16 vCPUs (AMD EPYC).", "HSE06 single point, 3 runs (cell with vacuum): from 2.7 min (28 atoms, 12 k-points) to 20 min (56 atoms, 4 k-points) on 16 vCPUs (AMD EPYC), summing to 38 min.", "Together these used 15 vCPU-hours.", "These runs were for 3 cuts of its faces together."]}}